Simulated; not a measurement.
{"material": "amorphous SiO₂/largely crystalline HfO₂ with an oxide layer of 75% Gd and 25% Mg", "family": "dipole layers between amorphous silica and largely crystalline hafnia", "design": {"dopant": "Gd", "codopant": "Mg", "share": 25}, "added_cations_1e14_per_cm2": {"Gd": 5.44, "Mg": 1.81}, "method": "Learned potentials made this structure. NEP89 quenched the two films, and PET-MAD relaxed them, and then, with every mass set to 25 u, melted the middle of the stack at 5000 K, held it at 3200 K for 4.5 ps, cooled it to 1400 K in 9 ps and then to 100 K, and relaxed it. r²SCAN in VASP at 420 eV (PAW, Γ point, dipole correction) then relaxed it for up to 12 steps, towards 0.12 eV/Å. Atoms tagged 0 stayed where the potentials put them, and those tagged 2 moved as one body. A threshold shift is the vacuum step of a blank, which is the same stack with a layer of HfO₂, less this stack's. The learned potential is poor for open 4f shells, so it melted Y in place of Gd, and only the DFT relaxation tells the two apart. There Gd is trivalent, with its 4f electrons held in the core, so their levels are left out of the gap. Our DFT code has no PAW file of Eu, Gd or Yb with 4f in the core, so VASP calculated these cells. The undoped ones are our DFT code's.", "check_against_measurements": "This method missed its check: for six elements, differences between mean shifts were 0.32 V off, where 0.25 was allowed and predicting no change gives 0.44. That supports a large change's direction, and not its size. The other quantities are unchecked. Measured with Gd alone, in other stacks: about −0.35 V from a cap of unknown dose, though +0.11 V without the gate's silicon overlayer (Caraveo-Frescas et al., Applied Physics Letters, 2012).", "limits": "There is no silicon channel, gate metal or fixed charge, and the layer was put at the interface by hand. The potentials have no explicit long-range electrostatics. PET-MAD's energies favour large dipoles more than r²SCAN's do, so it probably exaggerates differences between layers. The slab's free faces can set its gap. The melt's height is fixed by an assumed volume for each oxide, which the added thickness mostly repeats.", "note": "This is one small glass. Its step scatters from glass to glass by 0.6 to 1.2 V, depending on the layer, so only the mean of many is a prediction. A state's shares are of its weight inside VASP's PAW spheres, and another division would give other shares.", "zero_of_the_shifts": "The blank only adds HfO₂ to HfO₂, which should shift nothing, yet its vacuum step lies 0.26 ± 0.05 V from that of the stack with no layer, for an unknown cause. So the zero of these shifts is unsure by about that much, and those from the blank were mostly more negative than the measured ones.", "threshold_shift_of_all_cells_V": {"mean": -0.456, "standard_error": 0.075, "cells": 126, "mean_from_the_stack_with_no_layer": -0.186}, "r2SCAN": {"vacuum_step_hafnia_less_silica_eV": -2.576, "slab_gap_eV": 3.569, "highest_filled_state_shares": {"Si": 0.02, "O": 0.97, "Hf": 0.0, "Mg": 0.0, "Gd": 0.02}, "lowest_empty_state_shares": {"Si": 0.0, "O": 0.16, "Hf": 0.84, "Mg": 0.0, "Gd": 0.0}, "threshold_shift_V": 1.068, "largest_force_left_eV_per_angstrom": 0.316, "dopants": {"Gd": {"effective_coordination_number": 5.17, "oxygen_bond_angstrom": 2.294, "share_of_its_oxygens_on_Si": 0.7, "share_of_its_oxygens_on_Hf": 0.41}, "Mg": {"effective_coordination_number": 4.46, "oxygen_bond_angstrom": 2.043, "share_of_its_oxygens_on_Si": 0.6, "share_of_its_oxygens_on_Hf": 0.6}}, "Si_O_Si_bridges": 38, "oxygens_on_one_Si": 20, "O_O_bonds": 0}, "structure_from_the_learned_potentials": {"cell_angstrom": [10.5, 10.5, 29.0], "elements": "Si O O O O O O Si O Si O O Si O Si Si O O O O O O O Si O Si Si Si O Si O O Si O Si O O O Si Si O O O O O O Si Si O O O O O O Si Si O O O O O Si Si O O O O Si O Si O Si O Hf Hf O Hf Hf Hf O O Hf Hf O O Hf Hf O Hf O O O O O O O Hf O Hf Hf O O O Hf O O O O O O Hf O O Hf O O O Hf O O O Hf O O O Hf O Hf O O O O O O O Hf Hf O Hf Hf O O O O O Mg Mg O O O Gd O O O O Gd O O Gd Gd Gd Gd O", "tags": "0001010101010001011001101010100111000001011010011110001100101100101111101222212122212212112121222111122122112211111112222221122111212121122121111111111111111111111", "positions_angstrom": [[4.192, 7.309, 6.461], [10.113, 2.678, 7.137], [5.676, 0.878, 5.339], [0.962, 4.466, 15.501], [7.445, 2.252, 6.845], [3.451, 8.034, 12.086], [2.158, 2.069, 6.616], [7.534, 7.886, 12.699], [2.629, 6.923, 6.234], [0.141, 0.821, 15.253], [1.363, 6.406, 8.562], [2.165, 6.012, 11.08], [7.486, 5.762, 8.796], [6.693, 7.176, 8.683], [5.198, 10.013, 6.158], [8.394, 0.288, 9.973], [8.448, 8.192, 6.595], [7.483, 5.148, 10.263], [8.551, 7.867, 11.402], [10.499, 6.681, 6.194], [5.989, 3.708, 5.472], [3.76, 2.897, 10.519], [0.468, 7.981, 10.376], [3.377, 1.341, 7.412], [0.122, 8.762, 12.907], [1.363, 6.176, 6.934], [6.344, 2.848, 13.971], [5.959, 2.256, 6.222], [5.964, 7.898, 12.362], [1.162, 3.162, 7.298], [6.44, 9.789, 7.18], [9.81, 2.824, 12.482], [0.872, 6.393, 10.131], [9.604, 10.297, 11.031], [8.837, 1.728, 7.442], [5.156, 6.067, 6.102], [8.263, 9.516, 8.998], [6.666, 4.734, 7.842], [5.213, 7.354, 9.3], [0.835, 2.324, 12.586], [4.788, 8.552, 5.555], [4.112, 5.729, 12.978], [4.656, 6.257, 10.368], [4.737, 2.256, 7.322], [7.22, 0.63, 11.008], [1.644, 3.34, 8.853], [6.424, 5.077, 6.248], [4.842, 8.903, 11.707], [7.136, 2.821, 12.509], [0.659, 1.054, 13.702], [1.424, 1.871, 11.147], [8.926, 6.031, 8.112], [8.643, 1.626, 9.05], [3.774, 10.405, 6.828], [3.921, 5.847, 14.591], [2.224, 3.604, 14.901], [4.245, 7.67, 8.059], [7.83, 5.786, 5.747], [5.139, 8.777, 10.117], [1.404, 4.589, 6.611], [10.112, 2.059, 16.191], [9.982, 8.69, 11.432], [8.938, 6.659, 6.602], [8.978, 0.225, 6.83], [6.651, 4.251, 14.626], [2.813, 1.052, 8.909], [10.252, 5.425, 10.719], [2.416, 2.332, 9.901], [9.541, 10.213, 17.86], [3.604, 6.434, 11.605], [8.014, 6.602, 13.603], [8.029, 9.513, 7.388], [2.238, 2.348, 15.964], [9.744, 1.749, 23.234], [4.496, 9.582, 22.133], [0.997, 8.143, 23.657], [6.245, 1.747, 23.234], [0.973, 9.326, 17.927], [9.744, 6.998, 23.233], [6.067, 8.299, 18.557], [2.746, 8.466, 21.84], [7.994, 9.585, 22.136], [2.745, 6.995, 23.23], [2.461, 2.828, 18.919], [0.992, 5.702, 23.599], [0.995, 4.332, 22.131], [9.52, 0.814, 19.631], [7.99, 5.705, 23.606], [2.905, 5.021, 19.433], [6.333, 5.263, 18.037], [7.996, 2.897, 23.66], [8.02, 7.732, 16.36], [6.245, 3.218, 21.845], [2.798, 10.472, 17.939], [7.996, 8.146, 23.661], [4.494, 8.143, 23.659], [7.993, 4.335, 22.134], [10.322, 2.352, 18.827], [8.063, 1.272, 16.52], [5.951, 6.438, 19.564], [0.25, 7.786, 15.444], [2.745, 3.215, 21.839], [4.493, 2.894, 23.658], [0.92, 3.32, 17.486], [7.99, 0.456, 23.609], [9.733, 0.496, 21.649], [8.043, 9.693, 20.02], [9.221, 0.049, 15.094], [0.997, 2.894, 23.658], [2.74, 0.491, 21.648], [3.132, 1.026, 19.56], [7.992, 6.983, 19.507], [4.783, 4.374, 20.005], [6.226, 0.053, 19.436], [10.21, 7.606, 18.387], [7.656, 1.669, 19.582], [6.967, 10.411, 17.504], [0.995, 9.582, 22.132], [9.744, 8.47, 21.845], [6.24, 0.495, 21.649], [0.992, 0.453, 23.601], [4.495, 4.333, 22.132], [2.742, 5.741, 21.647], [10.064, 5.014, 17.597], [4.006, 6.698, 19.085], [6.245, 6.995, 23.233], [6.239, 5.744, 21.647], [6.54, 3.323, 19.006], [7.195, 1.635, 14.766], [2.243, 5.033, 17.599], [4.495, 0.452, 23.604], [4.427, 9.905, 20.068], [6.246, 8.468, 21.845], [3.667, 9.369, 15.423], [9.732, 5.745, 21.648], [8.186, 8.512, 18.14], [9.597, 5.724, 19.449], [9.744, 3.219, 21.845], [2.745, 1.746, 23.231], [0.954, 6.328, 16.525], [4.494, 5.701, 23.603], [7.288, 2.927, 17.231], [8.036, 4.4, 19.987], [0.931, 4.877, 20.026], [5.063, 6.557, 15.522], [9.089, 8.48, 14.763], [3.072, 0.573, 16.057], [1.182, 10.295, 15.944], [7.832, 9.274, 13.459], [4.882, 2.328, 13.636], [5.255, 1.8, 11.545], [5.051, 1.739, 19.112], [4.623, 10.371, 12.204], [2.554, 6.68, 14.954], [0.937, 10.141, 19.822], [1.964, 8.637, 14.158], [1.912, 3.264, 13.353], [2.119, 7.781, 17.455], [4.238, 8.079, 17.045], [7.074, 5.767, 15.924], [8.427, 0.882, 12.929], [8.648, 4.788, 11.944], [3.64, 4.342, 15.095]]}, "structure_after_r2SCAN": {"cell_angstrom": [10.5, 10.5, 29.0], "elements": "Si O O O O O O Si O Si O O Si O Si Si O O O O O O O Si O Si Si Si O Si O O Si O Si O O O Si Si O O O O O O Si Si O O O O O O Si Si O O O O O Si Si O O O O Si O Si O Si O Hf Hf O Hf Hf Hf O O Hf Hf O O Hf Hf O Hf O O O O O O O Hf O Hf Hf O O O Hf O O O O O O Hf O O Hf O O O Hf O O O Hf O O O Hf O Hf O O O O O O O Hf Hf O Hf Hf O O O O O Mg Mg O O O Gd O O O O Gd O O Gd Gd Gd Gd O", "tags": "0001010101010001011001101010100111000001011010011110001100101100101111101222212122212212112121222111122122112211111112222221122111212121122121111111111111111111111", "positions_angstrom": [[4.192, 7.309, 6.461], [10.113, 2.678, 7.137], [5.676, 0.878, 5.339], [1.567, 5.021, 15.338], [7.445, 2.252, 6.845], [3.614, 8.098, 12.017], [2.158, 2.069, 6.616], [7.784, 8.15, 12.772], [2.629, 6.923, 6.234], [0.742, 1.264, 15.192], [1.363, 6.406, 8.562], [2.236, 6.073, 11.113], [7.486, 5.762, 8.796], [6.693, 7.176, 8.683], [5.198, 10.013, 6.158], [8.421, 0.29, 9.962], [8.448, 8.192, 6.595], [7.49, 5.194, 10.286], [8.746, 8.15, 11.445], [10.499, 6.681, 6.194], [5.989, 3.708, 5.472], [3.911, 2.903, 10.443], [0.648, 8.089, 10.386], [3.377, 1.341, 7.412], [0.37, 9.144, 12.85], [1.363, 6.176, 6.934], [6.648, 3.004, 13.997], [5.959, 2.256, 6.222], [6.199, 8.221, 12.433], [1.162, 3.162, 7.298], [6.44, 9.789, 7.18], [10.099, 3.04, 12.659], [0.944, 6.477, 10.144], [9.766, 10.466, 10.905], [8.837, 1.728, 7.442], [5.156, 6.067, 6.102], [8.263, 9.516, 8.998], [6.666, 4.734, 7.842], [5.213, 7.354, 9.3], [1.165, 2.649, 12.581], [4.788, 8.552, 5.555], [4.477, 5.897, 12.85], [4.684, 6.237, 10.312], [4.737, 2.256, 7.322], [7.291, 0.584, 11.071], [1.644, 3.34, 8.853], [6.424, 5.077, 6.248], [4.988, 8.997, 11.675], [7.266, 2.82, 12.46], [1.323, 1.391, 13.66], [1.566, 2.057, 11.145], [8.926, 6.031, 8.112], [8.643, 1.626, 9.05], [3.774, 10.405, 6.828], [4.498, 6.222, 14.452], [2.725, 4.072, 14.69], [4.245, 7.67, 8.059], [7.83, 5.786, 5.747], [5.235, 8.793, 10.101], [1.404, 4.589, 6.611], [10.729, 2.558, 16.071], [10.206, 8.908, 11.397], [8.938, 6.659, 6.602], [8.978, 0.225, 6.83], [6.97, 4.522, 14.305], [2.813, 1.052, 8.909], [10.295, 5.565, 10.755], [2.521, 2.384, 9.856], [10.383, 10.668, 17.672], [3.696, 6.49, 11.568], [8.257, 6.776, 13.527], [8.029, 9.513, 7.388], [2.774, 2.84, 15.777], [10.607, 2.406, 22.964], [5.359, 10.24, 21.863], [1.861, 8.801, 23.388], [7.108, 2.404, 22.965], [1.855, 9.884, 17.686], [10.607, 7.656, 22.963], [6.88, 8.913, 18.403], [3.609, 9.123, 21.571], [8.857, 10.242, 21.866], [3.609, 7.652, 22.96], [3.381, 3.457, 18.662], [1.855, 6.36, 23.33], [1.858, 4.989, 21.862], [10.416, 1.311, 19.352], [8.853, 6.362, 23.336], [3.745, 5.598, 19.174], [7.097, 5.87, 17.864], [8.859, 3.555, 23.39], [8.731, 8.057, 16.208], [7.109, 3.875, 21.575], [3.646, 11.116, 17.625], [8.86, 8.804, 23.391], [5.358, 8.801, 23.389], [8.857, 4.992, 21.864], [11.294, 2.855, 18.694], [8.752, 1.907, 16.485], [6.755, 7.08, 19.353], [0.934, 8.355, 15.328], [3.608, 3.872, 21.569], [5.356, 3.552, 23.389], [1.73, 3.9, 17.325], [8.853, 1.113, 23.339], [10.596, 1.153, 21.379], [8.865, 10.323, 19.787], [9.796, 0.523, 15.027], [1.861, 3.551, 23.388], [3.604, 1.148, 21.378], [4.008, 1.631, 19.245], [8.805, 7.557, 19.277], [5.634, 4.975, 19.773], [7.067, 0.596, 19.126], [11.05, 8.1, 18.155], [8.575, 2.207, 18.832], [7.76, 10.83, 17.221], [1.859, 10.239, 21.862], [10.607, 9.127, 21.575], [7.104, 1.152, 21.379], [1.855, 1.11, 23.332], [5.358, 4.99, 21.862], [3.605, 6.398, 21.377], [10.847, 5.523, 17.446], [4.828, 7.273, 18.834], [7.108, 7.653, 22.964], [7.102, 6.401, 21.377], [7.361, 3.969, 18.731], [7.675, 1.995, 14.813], [3.006, 5.62, 17.377], [5.359, 1.11, 23.334], [5.268, 10.538, 19.814], [7.109, 9.126, 21.575], [4.298, 9.855, 15.136], [10.596, 6.402, 21.378], [8.978, 9.019, 17.86], [10.443, 6.351, 19.22], [10.608, 3.877, 21.575], [3.608, 2.403, 22.962], [1.683, 6.898, 16.372], [5.358, 6.359, 23.333], [7.974, 3.725, 16.847], [8.869, 4.961, 19.739], [1.784, 5.462, 19.781], [5.721, 6.886, 15.305], [9.726, 8.953, 14.645], [3.913, 1.203, 15.591], [1.877, 10.812, 15.827], [8.147, 9.488, 13.599], [5.186, 2.31, 13.946], [5.361, 1.842, 11.607], [5.938, 2.331, 18.827], [4.555, 10.424, 12.199], [3.215, 7.18, 14.813], [1.804, 10.697, 19.596], [2.544, 9.173, 13.912], [2.284, 3.694, 13.175], [2.94, 8.331, 17.239], [5.053, 8.602, 16.707], [7.762, 5.963, 15.694], [8.737, 1.072, 12.902], [8.678, 4.913, 11.982], [4.173, 4.727, 14.962]]}, "run_times": ["melt and quench of 2 cells with the learned potential PET-MAD, 64 runs (163 atoms): 2,871 to 4,697 s each on 4 vCPUs (AMD EPYC).", "r²SCAN relaxation in VASP, 126 runs (163 atoms): 988 to 4,144 s each on 16 vCPUs (AMD EPYC, Intel Xeon).", "HSE06 single point in VASP, 4 runs (163 atoms): 1,244 to 1,640 s each on 16 vCPUs (AMD EPYC, Intel Xeon)."]}